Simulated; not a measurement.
{"formula": "Sc2O3", "space_group": "R-3", "property": "Bader charges", "method": {"name": "r²SCAN, with Bader's analysis of the density", "program": "our DFT code", "known_error": "In our tests on over 100 crystals, our DFT code's and VASP's mean charges of an element differed by 0.01 e in the median, and by about 0.3 e at most, in perchlorates, where our DFT code's match a calculation with all the electrons."}, "notes": ["Sites are numbered by element in the order of the structure's list, and are given only where an element's atoms differ by 0.05 e or more.", "A Bader charge is not an oxidation state: in a salt it's usually smaller, and in an alloy it also counts how the atoms share the space.", "Our own script averages the atoms' charges, and gives any maximum of the density on a bond between two like atoms of a non-metal or metalloid to those atoms.", "The remaining notes are on the crystal's structure and ground state.", "The gap in r²SCAN is typically 20 to 30% too narrow, by our tests."], "caution": "The crystal's structure or ground state is in some doubt; see the notes after the results.", "values": {"mean_charges_e": {"Sc": 2.08, "O": -1.39}, "charges_of_unlike_sites_e": {"Sc1": 2.13, "Sc2": 2.09, "Sc3": 2.06}, "mean_basin_volumes_Å3": {"Sc": 8.7, "O": 14.7}}, "structure": {"cell": {"a": 5.385, "c": 14.69}, "sites": [["Sc", "3a", 0, 0, 0], ["Sc", "3b", 0, 0, 0.5], ["Sc", "6c", 0, 0, 0.2002], ["O", "18f", 0.0169, 0.3069, 0.0942]], "relaxed_in": "r²SCAN", "starting_structure": "a calculated one from the Alexandria database"}, "ground_state": {"method": "r²SCAN", "program": "our DFT code", "energy_above_hull_meV_per_atom": 97, "magnetic_order": "none"}, "notes_on_the_results": {"notes": ["The remaining notes are on the crystal's structure and ground state.", "The crystal lies 97 meV per atom above another structure of this formula, a measured one (COD 4501808) in space group Ia-3."]}, "run_times": {"this_property": ["Our DFT code, r²SCAN single point with Bader charges (10 atoms, 7×7×7 k-mesh): 12 s on 4 vCPUs (AMD EPYC)."]}}